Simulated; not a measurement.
{"formula": "Cu2GaSeS2", "space_group": "Cc", "property": "band gap", "method": {"name": "HSE06, without phonons or spin–orbit coupling", "program": "dft", "known_error": "In our tests HSE06 closed several narrow gaps, of up to 0.3 eV, and an optical one of 0.75 eV. A zero can also be false where the real crystal has a lower symmetry."}, "notes": ["The calculation keeps the crystal's symmetry, so it could miss a gap that needs orbitals or charges to order, or atoms to pair."], "structure": {"cell": {"a": 6.574, "b": 11.338, "c": 6.535, "beta": 109.24}, "sites": [["Cu", "4a", 0, 0.0821, 0], ["Cu", "4a", 0.0358, 0.24, 0.5025], ["Ga", "4a", 0.0378, 0.4084, 0.0233], ["Se", "4a", 0.3944, 0.0871, 0.1304], ["S", "4a", 0.3992, 0.2536, 0.6365], ["S", "4a", 0.4037, 0.416, 0.1354]], "relaxed_in": "r²SCAN", "starting_structure": "a calculated one from the Open Quantum Materials Database"}, "values": {"band_gap_eV": 0.0}, "ground_state": {"method": "r²SCAN", "program": "dft", "energy_above_hull_meV_per_atom": 1, "band_gap_eV": 0.0, "magnetic_order": "none"}, "run_times": {"this_property": ["HSE06 single point with band energies (12 atoms, 4×4×4 k-mesh, bands at 6 k-points): 3.6 min on 16 vCPUs (AMD EPYC).", "HSE06 single point (12 atoms, 4×4×4 k-mesh): 92 s on 16 vCPUs (AMD EPYC).", "Together these used 83 vCPU-minutes."]}}